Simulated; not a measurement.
{"material": "Zn(0001) on V-ended VB₂(0001) (aluminium diboride structure)", "family": "metal films on borides", "design": {"metal": "Zn(0001)", "substrate": "VB2(0001):V"}, "interface": "Zn(0001) on V-ended VB₂(0001) (aluminium diboride structure)", "metal_structure": "hcp", "model": "A clean film on a clean face, at 0 K. It is strained to a common cell with at least six of its atoms to a layer, and never to a smaller one or a multiple of that, even where the two lattices match, so it usually meets the face at many different sites. The work of adhesion is the work to part them, or twice the metal's surface energy if that is less. The contact angle follows from it by the Young–Dupré equation.", "method": "r²SCAN+rVV10 with PAW at 450 eV, in the DFT code. The learned potential PET-MAD searched for the face's reconstruction and the film's placing, and DFT relaxed the lowest that it found, with the ceramic's lower half held and the film's outer layers rigid. There is no dipole correction. Each material's crystal and surface energy, and an insulator's band edges, were calculated once beforehand, and aren't among this design's timed runs.", "check_against_measurements": {"summary": "The work of adhesion was compared with published wetting, mostly read at second hand (Samsonov 1973, Passerone 2006 and 2007, and others). Nearly all is of liquid drops, whose works were divided by 0.78, the median ratio of the liquids' measured tensions to the calculated surface energies. On 18 pairs, changes were 1.21 J/m² off, against 1.36 for predicting none. All 18 were calculated to wet fully, though 13 were measured at over 90°, perhaps on oxidised faces. Each value is then twice the metal's surface energy, whatever the substrate. With one disputed pair, Cu on TiB₂, the method is no better than predicting no change. The height is unchecked. Those pairs are all on TiB₂, ZrB₂ and HfB₂, so the other borides are unchecked, as are films of Sb, Bi and compounds.", "properties": {"work of adhesion": {"bar": "missed, with an error in a change of 1.21 J/m² where at most 0.45 was allowed, and 55% of signs right where 80% were needed", "least_change_taken_as_resolved": "1.3 J/m²"}}}, "work_of_adhesion_J_per_m2": 1.15, "work_to_part_J_per_m2": 3.53, "work_to_part_before_sides_relax_J_per_m2": 3.82, "work_to_part_by_PET_MAD_J_per_m2": 3.36, "given_back_as_sides_relax_J_per_m2": {"film": 0.23, "ceramic": 0.07}, "contact_angle_degrees": 0, "metal_surface_energy_J_per_m2": 0.58, "ceramic_surface_energy_mean_of_both_faces_J_per_m2": 3.79, "first_layer_above_highest_ceramic_atom_angstrom": 2.16, "first_layer_to_nearest_ceramic_atom": {"Zn–B": {"least_angstrom": 3.54, "mean_angstrom": 3.62, "film_atoms": 9, "film_atoms_near_the_least": 9, "near_means_within_angstrom": 0.35}, "Zn–V": {"least_angstrom": 2.48, "mean_angstrom": 2.55, "film_atoms": 9, "film_atoms_near_the_least": 9, "near_means_within_angstrom": 0.35}}, "in_the_top_angstrom_of_a_cell_of_the_bare_face": "1 V", "area_angstrom2": 54.0, "film_principal_strains": [0.0052, 0.0052], "angle_as_laid_between_film_shortest_in_plane_bond_and_face_shortest_repeat_degrees": 19.1, "k_mesh": [4, 4, 1], "structure_relaxed_by_PET_MAD": {"cell_angstrom": [[-7.459, 2.584, 0.0], [1.492, -7.751, 0.0], [0.0, 0.0, 27.589]], "elements": ["B", "B", "B", "B", "B", "B", "B", "B", "B", "B", "B", "B", "B", "B", "V", "V", "V", "V", "V", "V", "V", "B", "B", "B", "B", "B", "B", "B", "B", "B", "B", "B", "B", "B", "B", "V", "V", "V", "V", "V", "V", "V", "B", "B", "B", "B", "B", "B", "B", "B", "B", "B", "B", "B", "B", "B", "V", "V", "V", "V", "V", "V", "V", "Zn", "Zn", "Zn", "Zn", "Zn", "Zn", "Zn", "Zn", "Zn", "Zn", "Zn", "Zn", "Zn", "Zn", "Zn", "Zn", "Zn", "Zn", "Zn", "Zn", "Zn", "Zn", "Zn", "Zn", "Zn", "Zn", "Zn", "Zn", "Zn", "Zn", "Zn", "Zn", "Zn", "Zn", "Zn", "Zn"], "positions_angstrom": [[-2.983, -3.444, 5.5], [-4.475, -0.861, 5.5], [-5.967, 1.723, 5.5], [0.0, -3.444, 5.5], [-1.492, -0.861, 5.5], [-1.492, -6.028, 5.5], [-5.967, -3.444, 5.5], [-1.492, -4.306, 5.5], [-2.983, -1.722, 5.5], [-4.475, 0.862, 5.5], [-5.967, -1.722, 5.5], [0.0, -1.722, 5.5], [0.0, -6.889, 5.5], [-4.475, -4.306, 5.5], [-2.984, -5.167, 7.028], [-4.475, -2.584, 7.028], [-5.967, 0.0, 7.028], [-0.0, -5.167, 7.028], [-1.492, -2.584, 7.028], [-2.984, 0.0, 7.028], [1.492, -7.751, 7.028], [-2.983, -3.445, 8.507], [-4.475, -0.861, 8.507], [-5.967, 1.722, 8.507], [-0.0, -3.445, 8.507], [-1.492, -0.861, 8.507], [-1.492, -6.029, 8.507], [-5.967, -3.445, 8.507], [-1.492, -4.306, 8.507], [-2.983, -1.722, 8.507], [-4.475, 0.861, 8.507], [-5.967, -1.722, 8.507], [-0.0, -1.722, 8.507], [-0.0, -6.89, 8.507], [-4.475, -4.306, 8.507], [-2.982, -5.167, 9.991], [-4.475, -2.577, 10.006], [-5.971, -0.004, 10.006], [0.007, -5.169, 10.006], [-1.489, -2.584, 10.0], [-2.984, -0.001, 10.0], [0.001, 0.003, 10.0], [-2.972, -3.439, 11.52], [-4.486, -0.851, 11.57], [-5.975, 1.73, 11.519], [-0.001, -3.459, 11.57], [-1.491, -0.86, 11.568], [-1.492, -6.039, 11.52], [-5.952, -3.438, 11.571], [-1.482, -4.317, 11.55], [-2.98, -1.708, 11.53], [-4.49, 0.861, 11.551], [-5.966, -1.721, 11.608], [-0.012, -1.725, 11.529], [0.01, -6.897, 11.53], [-4.468, -4.29, 11.55], [-2.982, -5.166, 12.874], [-4.373, -2.544, 12.943], [-6.047, 0.068, 12.943], [-0.016, -5.27, 12.942], [-1.51, -2.606, 12.928], [-2.993, 0.033, 12.928], [0.035, -0.006, 12.927], [-6.318, -6.931, 15.058], [-7.464, -1.571, 15.173], [-3.596, -8.228, 15.178], [-7.231, -4.579, 15.055], [-5.337, -3.075, 15.181], [-8.807, -6.544, 15.062], [-4.352, -5.61, 15.022], [-10.158, -1.159, 15.017], [-9.359, -3.533, 15.02], [-8.477, -0.803, 17.428], [-7.934, -3.385, 17.347], [-5.956, -1.697, 17.46], [-7.448, -6.005, 17.408], [-5.47, -4.329, 17.439], [-10.965, 0.012, 17.358], [-4.936, -6.891, 17.354], [-10.43, -2.562, 17.348], [-9.886, -5.131, 17.432], [-6.45, -7.147, 19.718], [-7.444, -1.98, 19.718], [-3.964, -8.008, 19.718], [-6.947, -4.563, 19.718], [-4.958, -2.841, 19.718], [-8.936, -6.286, 19.718], [-4.461, -5.424, 19.718], [-9.93, -1.118, 19.718], [-9.433, -3.702, 19.718], [-8.439, -0.831, 22.089], [-7.941, -3.415, 22.089], [-5.952, -1.692, 22.089], [-7.444, -5.999, 22.089], [-5.455, -4.276, 22.089], [-10.925, 0.03, 22.089], [-4.958, -6.86, 22.089], [-10.428, -2.554, 22.089], [-9.93, -5.137, 22.089]]}, "structure_relaxed_by_DFT": {"cell_angstrom": [[-7.459, 2.584, 0.0], [1.492, -7.751, 0.0], [0.0, 0.0, 27.589]], "elements": ["B", "B", "B", "B", "B", "B", "B", "B", "B", "B", "B", "B", "B", "B", "V", "V", "V", "V", "V", "V", "V", "B", "B", "B", "B", "B", "B", "B", "B", "B", "B", "B", "B", "B", "B", "V", "V", "V", "V", "V", "V", "V", "B", "B", "B", "B", "B", "B", "B", "B", "B", "B", "B", "B", "B", "B", "V", "V", "V", "V", "V", "V", "V", "Zn", "Zn", "Zn", "Zn", "Zn", "Zn", "Zn", "Zn", "Zn", "Zn", "Zn", "Zn", "Zn", "Zn", "Zn", "Zn", "Zn", "Zn", "Zn", "Zn", "Zn", "Zn", "Zn", "Zn", "Zn", "Zn", "Zn", "Zn", "Zn", "Zn", "Zn", "Zn", "Zn", "Zn", "Zn", "Zn"], "positions_angstrom": [[-2.983, -3.444, 5.5], [-4.475, -0.861, 5.5], [-5.967, 1.723, 5.5], [0.0, -3.444, 5.5], [-1.492, -0.861, 5.5], [-1.492, -6.028, 5.5], [-5.967, -3.444, 5.5], [-1.492, -4.306, 5.5], [-2.983, -1.722, 5.5], [-4.475, 0.862, 5.5], [-5.967, -1.722, 5.5], [0.0, -1.722, 5.5], [0.0, -6.889, 5.5], [-4.475, -4.306, 5.5], [-2.984, -5.167, 7.028], [-4.475, -2.584, 7.028], [-5.967, 0.0, 7.028], [-0.0, -5.167, 7.028], [-1.492, -2.584, 7.028], [-2.984, 0.0, 7.028], [1.492, -7.751, 7.028], [-2.983, -3.445, 8.507], [-4.475, -0.861, 8.507], [-5.967, 1.722, 8.507], [0.0, -3.445, 8.507], [-1.492, -0.861, 8.507], [-1.492, -6.029, 8.507], [-5.967, -3.445, 8.507], [-1.492, -4.306, 8.507], [-2.983, -1.722, 8.507], [-4.475, 0.861, 8.507], [-5.967, -1.722, 8.507], [0.0, -1.722, 8.507], [0.0, -6.89, 8.507], [-4.475, -4.306, 8.507], [-2.983, -5.167, 10.002], [-4.478, -2.576, 10.017], [-5.972, -0.006, 10.016], [0.007, -5.169, 10.016], [-1.49, -2.587, 10.013], [-2.988, 0.0, 10.012], [0.002, 0.004, 10.012], [-2.977, -3.442, 11.519], [-4.485, -0.855, 11.569], [-5.972, 1.727, 11.518], [-0.001, -3.456, 11.565], [-1.492, -0.861, 11.552], [-1.494, -6.035, 11.517], [-5.957, -3.44, 11.568], [-1.485, -4.313, 11.542], [-2.983, -1.714, 11.53], [-4.486, 0.858, 11.544], [-5.967, -1.723, 11.599], [-0.008, -1.726, 11.527], [0.006, -6.895, 11.528], [-4.473, -4.297, 11.543], [-2.984, -5.166, 12.865], [-4.396, -2.561, 12.94], [-6.031, 0.054, 12.939], [-0.021, -5.247, 12.935], [-1.512, -2.598, 12.91], [-2.985, 0.029, 12.908], [0.023, -0.013, 12.907], [-6.336, -6.998, 15.061], [-7.452, -1.677, 15.209], [-3.697, -8.142, 15.227], [-7.151, -4.544, 15.06], [-5.218, -3.004, 15.236], [-8.878, -6.498, 15.06], [-4.402, -5.529, 15.026], [-10.055, -1.153, 15.028], [-9.386, -3.601, 15.029], [-8.464, -0.81, 17.428], [-7.941, -3.403, 17.398], [-5.959, -1.704, 17.48], [-7.45, -6.007, 17.399], [-5.474, -4.323, 17.438], [-10.95, 0.013, 17.405], [-4.945, -6.884, 17.407], [-10.43, -2.564, 17.336], [-9.896, -5.143, 17.433], [-6.452, -7.155, 19.681], [-7.447, -1.988, 19.681], [-3.966, -8.017, 19.681], [-6.95, -4.572, 19.681], [-4.961, -2.849, 19.681], [-8.938, -6.294, 19.681], [-4.463, -5.433, 19.681], [-9.933, -1.127, 19.681], [-9.436, -3.71, 19.681], [-8.441, -0.84, 22.052], [-7.944, -3.423, 22.052], [-5.955, -1.701, 22.052], [-7.447, -6.007, 22.052], [-5.458, -4.285, 22.052], [-10.927, 0.022, 22.052], [-4.961, -6.868, 22.052], [-10.43, -2.562, 22.052], [-9.933, -5.146, 22.052]]}, "work_of_adhesion_is_capped": "The calculated work to part is larger than the metal's own work of cohesion, so the work of adhesion is the latter. The work to part is the interface's, and a margin of under about 0.1 J/m² doesn't settle which would break first.", "run_times": ["search of a film's placings with PET-MAD (99 atoms): 58 s on 16 vCPUs (AMD EPYC).", "r²SCAN+rVV10 relaxation of a slab, 5 runs (36 to 99 atoms): 33 to 239 s each on 16 vCPUs (AMD EPYC, Intel Xeon)."]}